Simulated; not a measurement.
{"formula": "SnWO4", "space_group": "P2/c", "property": "Bader charges", "method": {"name": "r²SCAN, with Bader's analysis of the density", "program": "our DFT code", "known_error": "In our tests on over 100 crystals, our DFT code's and VASP's mean charges of an element differed by 0.01 e in the median, and by about 0.3 e at most, in perchlorates, where our DFT code's match a calculation with all the electrons."}, "notes": ["Sites are numbered by element in the order of the structure's list, and are given only where an element's atoms differ by 0.05 e or more.", "A Bader charge is not an oxidation state: in a salt it's usually smaller, and in an alloy it also counts how the atoms share the space.", "Our own script averages the atoms' charges, and gives any maximum of the density on a bond between two like atoms of a non-metal or metalloid to those atoms.", "The values leave out spin–orbit coupling.", "The remaining notes are on the crystal's structure and ground state.", "The gap in r²SCAN is typically 20 to 30% too narrow, by our tests."], "caution": "The crystal's structure or ground state is in some doubt; see the notes after the results.", "structure": {"cell": {"a": 4.994, "b": 7.529, "c": 5.012, "beta": 84.58}, "sites": [["Sn", "2e", 0, 0.2174, 0.25], ["W", "2f", 0.5, 0.6405, 0.25], ["O", "4g", 0.2674, 0.2129, 0.6279], ["O", "4g", 0.2877, 0.4169, 0.0812]], "relaxed_in": "r²SCAN", "starting_structure": "a calculated one from the Open Quantum Materials Database"}, "values": {"mean_charges_e": {"Sn": 1.55, "W": 3.04, "O": -1.15}, "charges_of_unlike_sites_e": {"O1": -1.05, "O2": -1.24}, "mean_basin_volumes_Å3": {"Sn": 23.7, "W": 9.2, "O": 15.0}}, "ground_state": {"method": "r²SCAN", "program": "our DFT code", "energy_above_hull_meV_per_atom": 47, "magnetic_order": "none"}, "notes_on_the_results": {"notes": ["The remaining notes are on the crystal's structure and ground state.", "The crystal's relaxation moved far from the starting structure.", "Another structure of this formula, a measured one (COD 9007595) in space group Pnna, lies 45 meV per atom below the crystal."]}, "run_times": {"this_property": ["Our DFT code, r²SCAN single point with Bader charges (12 atoms, 224 k-points): 22 s on 4 vCPUs (AMD EPYC)."]}}